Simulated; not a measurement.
{"formula": "La3IrBr3", "space_group": "I4_132", "property": "Mössbauer parameters", "of": {"nucleus": "193Ir"}, "method": {"name": "r²SCAN+rVV10", "program": "our DFT code", "known_error": "In our tests its isomer shifts missed 7 measured ones by 0.12 mm/s on average, of a range of 2.5, but none was in an alloy."}, "notes": ["The parameters are for atoms at rest. They are calculated with harder PAW data than usual. Velocities are for the γ ray of 73 keV. The splitting has the sign of eQVzz, for the ground level's tabulated quadrupole moment Q of +751 mb (Stone, IAEA, INDC(NDS)-0833, 2021).", "The isomer shift is against Ir metal, from the density at the nucleus by a straight line that is fitted to the measured shifts of 7 sites. So few sites make the known error itself unsure, and five of them are complex ions, which we calculated in salts of our own choice. We have compared this nucleus's splitting with measurement in only one oxide, where they agreed.", "Spin–orbit coupling is left out, which can move the gradients at and beside Ir. In our tests it moved some heavy elements' by next to nothing, and Bi's in Bi₂Se₃ by over half.", "In our repeats, our DFT code's and VASP's largest splittings of this nucleus differed by over a quarter in 8 of 34 crystals.", "The remaining notes are on the crystal's structure and ground state.", "A real form can lie above another if it is made at high pressure or temperature. DFT can also misrank two forms, as r²SCAN puts rutile above anatase, and hcp Co above bcc."], "structure": {"cell": {"a": 12.114}, "sites": [["La", "24g", 0.125, 0.111, 0.361], ["Ir", "8a", 0.125, 0.125, 0.125], ["Br", "24h", 0.125, 0.3842, 0.8658]], "relaxed_in": "r²SCAN+rVV10", "starting_structure": "a measured one from the Crystallography Open Database"}, "values": {"sites": {"Ir": {"isomer_shift_mm_per_s": 3.77}}}, "ground_state": {"method": "r²SCAN+rVV10", "program": "our DFT code", "energy_above_hull_meV_per_atom": 6, "magnetic_order": "none"}, "notes_on_the_results": {"notes": ["At Ir, a coarser mesh of k-points changes the quadrupole splitting by 0.15 mm/s.", "By Löwdin's projections, Ir's d orbitals hold 8.00 electrons, and dxy + dx²−y² − (dxz + dyz)/2 − dz² is −0.03, with z along the axis of Vzz. These counts move charge from anions to cations, so they compare only between sites with like neighbours, and to about 0.03 electron. A positive imbalance makes Vzz more positive, but uneven p orbitals, which aren't counted, often outweigh it.", "The remaining notes are on the crystal's structure and ground state.", "The crystal lies 6 meV per atom above another structure of this formula, one from the Materials Project in space group I4_132 too but with its atoms arranged differently."]}, "run_times": {"this_property": ["Our DFT code, r²SCAN+rVV10 single point with electric field gradients, 2 runs (28 atoms, 800 eV cutoff): 71 s (4×4×4 k-mesh) and 2.6 min (5×5×5 k-mesh) on 16 vCPUs (AMD EPYC).", "Our DFT code, r²SCAN+rVV10 single point (28 atoms, 5×5×5 k-mesh): 53 s on 16 vCPUs (AMD EPYC).", "Together these used 74 vCPU-minutes."]}}